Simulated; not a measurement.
{"formula": "TiSi2", "space_group": "Fddd", "property": "dilute substitutional solute", "of": {"solute": "Te"}, "method": {"name": "r²SCAN supercell, relaxed in a fixed cell and corrected for its strain", "program": "dft", "known_error": "In pure non-magnetic metals, plain r²SCAN missed 22 measured heats of solution by 0.13 eV on average and up to 0.5, 32 changes of volume by 0.6 Å³ and up to 3.8, with transition metals' the worst, and 18 bindings with a vacancy by 0.07 eV and up to 0.2, and all three heats at saturation were 0.3 to 0.7 eV too high; no compound was checked."}, "notes": ["One atom of Te took the place of one of Si or Ti in a supercell of 48 atoms that repeats every 9.5 Å, and the atoms were relaxed in the fixed cell. Each of two unlike sites was calculated.", "No site between the atoms was calculated. Each relaxation kept its starting symmetry, so a lower form with less would have been missed. Zero-point motion and the entropy of vibrations are left out.", "The remaining notes are on the crystal's structure and ground state.", "A real form can lie above another if it is made at high pressure or temperature. DFT can also misrank two forms, as r²SCAN puts rutile above anatase, and hcp Co above bcc."], "caution": "Some of these results are doubtful; see the notes after them.", "structure": {"origin_choice": 2, "cell": {"a": 4.777, "b": 8.229, "c": 8.523}, "sites": [["Ti", "8a", 0.125, 0.125, 0.125], ["Si", "16f", 0.125, 0.4624, 0.125]], "relaxed_in": "r²SCAN", "starting_structure": "a measured one from the Crystallography Open Database"}, "values": {"replaces": "Si", "heat_of_solution_from_its_element_eV": 1.25, "chemical_potential_of_the_replaced_atom_for_that_heat_from_its_element_eV": 0.0, "heat_of_solution_at_saturation_eV": 1.69, "change_of_volume_Å3_per_solute_atom": 9.9}, "ground_state": {"method": "r²SCAN", "program": "dft", "energy_above_hull_meV_per_atom": 23, "magnetic_order": "none"}, "notes_on_the_results": {"notes": ["Its heat of solution on Si is 1.25 eV, counted from trigonal Te (space group P3_121). That is for the growth of the host that favours the solute most, with a chemical potential, counted from the element at 0 K, of 0.00 eV for Si, in equilibrium with solid TiSi from the Materials Project. It would be 4.72 eV on Ti, in the growth that favours each. At saturation the heat on Si is 1.69 eV, with chemical potentials, counted from the elements at 0 K, of −0.44 eV for Te and 0.00 eV for Si, in equilibrium with solid TiTe₂ from the Materials Project. The higher that is, the less dissolves.", "Relaxing moves the nearest atoms: 5 Si by 0.15 Å outwards on average; 5 Ti by 0.03 Å outwards on average. By the cell's stress and the host's bulk modulus, each atom of Te would swell the crystal by 9.9 Å³, or 71% of a mean atom's volume. For the fixed cell's strain, 0.05 eV has been taken off its energy there. For so large a misfit, larger cells changed the heats by up to 0.2 eV in our tests. No moment was put on the solute.", "The remaining notes are on the crystal's structure and ground state.", "The crystal lies 23 meV per atom above another structure of this formula, one from the Materials Project in space group Cmcm."]}, "run_times": {"this_property": ["Choice of a supercell: 3 s on 16 vCPUs (Intel Xeon).", "r²SCAN single point, 3 runs (6 atoms, 12×12×12 k-mesh): 8 to 13 s each on 4 vCPUs, summing to 33 s.", "r²SCAN single point, 4 runs (48 atoms): from 33 s to 1.7 min (both of those: 3×3×3 k-mesh, spin-polarised) on 16 vCPUs, summing to 5.0 min.", "r²SCAN relaxation in a fixed cell, 4 runs (48 atoms, 3×3×3 k-mesh): from 20 s (4 steps) to 33 s (5 steps) on 16 vCPUs (AMD EPYC), summing to 1.8 min.", "Together these used 1.8 vCPU-hours.", "Its runs, timed or not, include those on the perfect crystal, but not any shared ones behind its elements' energies and its competing phases."]}}